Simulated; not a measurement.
{"formula": "ZnAu2F8", "space_group": "P4/mcc", "property": "band gap", "method": {"name": "HSE06, without phonons or spin–orbit coupling, but for the values that name the coupling", "program": "dft", "known_error": "In our one test on a compound with trivalent Cu, Ag or Au, the mixed-valent AgO, HSE06's gap was a few tenths of an eV narrower than the measured one, though it often overstates other metals' gaps between d levels."}, "notes": ["If this gap lies between the filled and the empty d levels of Au, excitations within that shell can absorb light far below it.", "The change that spin–orbit coupling makes to the gap is from HSE06 made self-consistent with it."], "values": {"band_gap_eV": 3.74, "gap_type": "direct", "valence_top_at": "M", "conduction_bottom_at": "M", "least_direct_gap_eV": 3.74, "band_gap_with_spin_orbit_eV": 3.69, "least_direct_gap_with_spin_orbit_eV": 3.69}, "structure": {"cell": {"a": 5.623, "c": 9.868}, "sites": [["Zn", "2a", 0, 0, 0.25], ["Au", "4e", 0, 0.5, 0], ["F", "16n", 0.1415, 0.2954, 0.1359]], "relaxed_in": "r²SCAN", "starting_structure": "a guess, made by putting other elements into another crystal's structure, and relaxing or resizing it with learned potentials"}, "ground_state": {"method": "r²SCAN", "program": "dft", "energy_above_hull_meV_per_atom": 24, "band_gap_eV": 2.15, "band_gap_with_spin_orbit_eV": 2.07, "magnetic_order": "none"}, "notes_on_the_results": {"notes": ["In hindsight, the test on AgO probably shows no error of HSE06's.", "The remaining notes are on the crystal's structure and ground state.", "The crystal lies 24 meV per atom above another structure of this formula, a measured one (COD 1510406) in space group P2_1/c."]}, "run_times": {"this_property": ["HSE06 single point (22 atoms, 32 k-points): 14 s on 16 vCPUs (AMD EPYC).", "HSE06 single point with band energies (22 atoms, 18 k-points, bands at 1 k-point): 11 s on 16 vCPUs (AMD EPYC).", "HSE06+SOC single point with band energies (22 atoms, 18 k-points, bands at 1 k-point): 37 s on 32 vCPUs (AMD EPYC).", "Together these used 26 vCPU-minutes."]}}